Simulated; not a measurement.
{"formula": "AgGa2AsSe2", "space_group": "I-4m2", "property": "point defect", "of": {"defect": "Mg on Ga's site"}, "method": {"name": "r²SCAN+rVV10 supercell at one k-point, searched from several starting structures in PBEsol, corrected for its size, and set against HSE06's band edges", "program": "VASP 6.6.1, with our DFT code for the band edges and the permittivity, and pydefect 0.10.1 for the correction", "known_error": "Twenty-four acceptors' levels were 0.26 eV from measured ones on average, and mostly too deep; formation energies were 0.5 eV off for Schottky and Frenkel pairs, nearly all in halides, and a like calculation of neutral oxygen vacancies was 0.8 eV off."}, "notes": ["Charges from +1 to −1 were calculated, in a supercell of 54 atoms whose images lie 11.9 Å apart. There, at one mean-value k-point, away from Γ, VASP relaxed eight defect structures with PBEsol, and then, with r²SCAN+rVV10, the best at each charge that the defect held. A relaxation stops, often at its first step in the second functional, once it is predicted to gain under 4 meV more in the first or 8 meV in the second, and that gain is counted. One that runs out of steps may have up to 50 meV left. The size correction (after Kumagai and Oba) uses a static permittivity of 9.8 to 11.4 by axis, from our DFT code's perturbation theory with r²SCAN. That functional gives this crystal a direct gap of only 0.40 eV, so the permittivity is a rough one, from a coarse k-mesh that avoids the points of high symmetry.", "Only the nearest neighbours are listed, so longer bonds may be left out.", "The remaining notes are on the crystal's structure and ground state.", "r²SCAN+rVV10 puts Cu's and Ag's filled d levels too high, so such a compound's gap is typically 0.6 to 1.1 eV too narrow, and can close."], "caution": "Some of these results are doubtful; see the notes after them.", "structure": {"cell": {"a": 3.963, "c": 18.236}, "sites": [["Ag", "2a", 0, 0, 0], ["Ga", "4e", 0, 0, 0.3273], ["As", "2c", 0, 0.5, 0.25], ["Se", "4f", 0, 0.5, 0.5946]], "relaxed_in": "r²SCAN+rVV10", "starting_structure": "a calculated one, made by putting other elements into a structure from the Materials Project or the Crystallography Open Database and relaxing it with the learned potential PET-OMat"}, "values": {"host_band_gap_eV": 0.92, "stable_charges": [0, -1], "further_charges_may_be_stable": true, "transition_levels": [{"charges": "0/-1", "above_valence_band_eV": null, "below_conduction_band_eV": null}], "formation_energy_with_fermi_level_at_valence_band_top_eV": {"0": null, "-1": 1.41}, "formation_energy_with_fermi_level_in_mid_gap_eV": 0.96, "growth_for_these_energies": {"favours_the_defect": "most", "chemical_potentials_from_elements_at_0_K_eV": {"Mg": -2.36, "Ga": -0.88}, "in_equilibrium_with": ["the phases into which the crystal would decompose, in its place", "elemental Ag", "elemental As", "solid GaAs from the Materials Project", "solid AgGaSe₂ from the Materials Project", "solid MgSe from the Materials Project"]}}, "ground_state": {"method": "r²SCAN+rVV10", "program": "our DFT code", "energy_above_hull_meV_per_atom": 24, "magnetic_order": "none"}, "notes_on_the_results": {"notes": ["Aligned by the mean electrostatic potential, HSE06's valence-band top lies 0.29 eV below r²SCAN+rVV10's, and its conduction-band bottom 0.28 eV above r²SCAN+rVV10's, whose gap is 0.34 eV with the supercell's settings. Unless it is said below, a deep level stays put while those edges move, so its depth changes by that edge's shift.", "The level (0/−1) isn't settled: at a charge of 0, the search for a trapped hole found only one that has at most a quarter of its orbital on any one atom, and whose depth this method can't give. It isn't known whether the defect can turn positive.", "At a charge of −1, it has 2 Se at 2.50 Å and 2 As at 2.56 Å, where Ga had 2 As at 2.43 Å and 2 Se at 2.44 Å, and lies 0.4 Å off the site.", "These energies put the crystal 24 meV per atom above its competing phases of other formulas, which is within the functional's error, so it is taken as level with them, which narrows the chemical potentials' range or fixes them.", "These further numbers aren't settled. At a charge of 0 the search for a trapped hole found one that is bound by 0.14 eV, but only 19% of it lies on its leading atom. The distortion that traps the hole costs 0.20 eV, so that its light would peak at 0.57 eV.", "These numbers aren't settled, and are only for information. With the Fermi level at the valence-band top, the formation energy came out at 1.36 eV or less at a charge of 0. A bound isn't a run's energy, but that of the next charge with a weakly bound carrier added."]}, "run_times": {"this_property": ["Our DFT code, r²SCAN single point, 2 runs (6 atoms): 11 s (256 k-points) and 16 s (64 k-points) on 4 vCPUs.", "Our DFT code, r²SCAN single point with band energies, 4 runs (6 atoms): from 9 s (243 k-points, bands at 3 k-points) to 15 s (243 k-points, bands at 87 k-points) on 4 vCPUs, summing to 43 s.", "Our DFT code, HSE06 single point, 2 runs (6 atoms, 147 k-points): 32 to 40 s each on 16 vCPUs (AMD EPYC).", "Our DFT code, r²SCAN DFPT permittivity and Born charges with their ground state (6 atoms, 64 k-points): 4.3 min on 4 vCPUs (AMD EPYC).", "Our DFT code, r²SCAN DFPT Γ-point phonons with their ground state (6 atoms, 64 k-points): 12 min on 4 vCPUs (AMD EPYC).", "pydefect, finite-size charge corrections, 11 runs: 3 to 4 s each on 4 vCPUs (AMD EPYC), summing to 34 s.", "Its runs, timed or not, include those on the perfect crystal, and any on an element, but not those behind its hull of competing phases."]}}